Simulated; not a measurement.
{"formula": "TaVW6", "space_group": "P4/mmm", "property": "orbital make-up of the electronic states", "method": {"name": "r²SCAN, with Löwdin's projections of the states", "program": "our DFT code", "known_error": "In our tests on 61 crystals, our DFT code and VASP agreed within 0.05 eV on a centre and 1 point on a share nine times in ten, but another choice of orbitals often changes a share by 10 to 60% of itself, and typically moves a centre by 0.1 eV, or by 0.3 for an early metal's d and 0.7 for a metal's p."}, "notes": ["Our DFT code projects the states on free atoms' orbitals, made orthogonal by Löwdin's method, and our own script averages over energy, so counts and shares are approximate.", "A shell's centre is the mean energy of the middle 80% of its filled states, over all its element's atoms, and its marks are the means around their 10% and 90% points. Its count includes its share of the bonds, so a formally empty shell has one too.", "Energies are from the Fermi level, and states are counted down to −17 eV. A shell may have gaps between its marks, so its centre is a mean and needn't be a level. Weight in a distant band can pull a mark far out, and the centre too.", "Densities of states are of both spins, and are converged to about 5%, except beside narrow peaks and in dips. Those at the Fermi level are averaged over about 0.1 eV, so beside a steep edge they take in its tail.", "The rest of the states lies in shells that aren't named, such as most elements' outer s, or in no orbital, as between the atoms. Most metals' empty p shells aren't projected on, so their neighbours' counts and shares take in part of that weight.", "These states are calculated without spin–orbit coupling, which would split Ta 5d and W 5d."], "values": {"filled_shells": {"Ta 5d": {"electrons_per_atom": 4.0, "centre_eV": -2.59, "lower_mark_eV": -5.0, "upper_mark_eV": -0.8}, "V 3d": {"electrons_per_atom": 3.9, "centre_eV": -1.72, "lower_mark_eV": -4.1, "upper_mark_eV": -0.5}, "W 5d": {"electrons_per_atom": 5.0, "centre_eV": -2.65, "lower_mark_eV": -4.8, "upper_mark_eV": -0.9}}, "states_at_the_fermi_level_per_eV_per_atom": 0.37, "mean_states_per_eV_per_atom_in_ranges_from_the_fermi_level": {"−1.5 to 0 eV": 1.01, "−0.3 to 0 eV": 0.4, "0 to 0.3 eV": 0.33, "0 to 1.5 eV": 0.49}, "shares_at_the_fermi_level_percent": {"W 5d": 57, "V 3d": 13, "Ta 5d": 8, "the rest": 22}, "states_at_the_fermi_level_per_eV_per_atom_of_its_element": {"Ta 5d": 0.24, "V 3d": 0.39, "W 5d": 0.28}}, "structure": {"cell": {"a": 4.467, "c": 6.325}, "sites": [["Ta", "1a", 0, 0, 0], ["V", "1d", 0.5, 0.5, 0.5], ["W", "1b", 0, 0, 0.5], ["W", "1c", 0.5, 0.5, 0], ["W", "4i", 0, 0.5, 0.2548]], "relaxed_in": "r²SCAN", "starting_structure": "a calculated one from the Open Quantum Materials Database"}, "ground_state": {"method": "r²SCAN", "program": "our DFT code", "energy_above_hull_meV_per_atom": 14, "magnetic_order": "none"}, "notes_on_the_results": {"notes": ["Within 1.5 eV of the Fermi level the density of states, per eV and atom and averaged over about 0.1 eV, is highest (1.56) at −1.25 eV. Within 1.5 eV of the Fermi level it is lowest (0.33) at +0.15 eV."]}, "run_times": {"this_property": ["Our DFT code, r²SCAN single point with density of states (8 atoms, 384 k-points, 2,475-point k-mesh for the density of states): 15 s on 16 vCPUs (AMD EPYC)."]}}